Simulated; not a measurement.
{"formula": "Mg2Pd3Sn", "space_group": "P-3m1", "property": "surface energy and work function", "of": {"face": "(0 0 0 1)", "termination": "half a plane of Sn, with Pd at 0.93 Å beneath it as cut"}, "method": {"name": "r²SCAN on a slab", "program": "dft", "known_error": "In our r²SCAN tests, work functions were 0.2 eV too low on average and up to 0.7 (37 faces of 16 crystals), and five elements' mean surface energies within 21% of measurement; compounds' are untested."}, "notes": ["The surface stress is rough: in our test on one face of a metal, it went from 0.8 to 1.9 N/m with the mesh and the thickness.", "The cut leaves half of one plane on each side, and a face that ends in a whole plane can have very different values.", "The cut breaks 22.5 Pd–Sn (2.76 to 2.78 Å), 16.9 Mg–Sn (3.21 Å), 16.9 Pd–Pd (3.21 Å) and 11.2 Mg–Pd (2.79 Å) bonds per nm², for the two new faces together.", "The slab is bare and stoichiometric. A learned potential (PET-OMat) chose its cut and starting positions, from which r²SCAN relaxed it. A reconstruction may have been missed, and no other thickness was tried.", "The values leave out spin–orbit coupling."], "structure": {"cell": {"a": 4.534, "c": 5.52}, "sites": [["Mg", "2d", "1/3", "2/3", 0.1628], ["Pd", "1a", 0, 0, 0], ["Pd", "2d", "1/3", "2/3", 0.6687], ["Sn", "1b", 0, 0, 0.5]], "relaxed_in": "r²SCAN", "starting_structure": "a calculated one from the Alexandria database", "slab": {"atoms": 36, "thickness_A": 16.6, "surface_cell": {"a": 4.53, "b": 7.85, "gamma": 90.0}}}, "values": {"surface_energy_J_per_m2": 1.36, "work_function_eV": 4.66, "tensile_surface_stress_averaged_over_directions_N_per_m": 1.1, "outer_atoms_move_out_from_slab_middle_A": {"Sn": -0.13}}, "ground_state": {"method": "r²SCAN", "program": "dft", "energy_above_hull_meV_per_atom": 0, "magnetic_order": "none"}, "notes_on_the_results": {"notes": ["Another cut of this face gives 1.24 J/m², as the mean of its two sides.", "Another cut of this face gives 1.25 J/m², as the mean of its two sides."]}, "run_times": {"this_property": ["The learned potential PET-OMat, first guess at the structure, which DFT may not use (6 atoms): 10 s on 4 vCPUs (AMD EPYC).", "The learned potential PET-OMat, screening and relaxations of candidate slabs, 3 runs (at most 112 atoms): from 35 s (1 face) to 2.2 min (14 faces) on 16 vCPUs (AMD EPYC), summing to 3.6 min.", "r²SCAN relaxation in a fixed cell, 6 runs (cell with vacuum): from 22 s (18 atoms, 64 k-points, 3 steps) to 69 s (36 atoms, 40 k-points, 5 steps) on 16 vCPUs, summing to 4.5 min.", "r²SCAN single point, 8 runs: from 15 s (18 atoms, 144 k-points, cell with vacuum) to 3.2 min (36 atoms, 84 k-points, cell with vacuum) on 16 vCPUs, summing to 8.1 min.", "r²SCAN single point, 3 runs (6 atoms): from 27 s (12×12×12 k-mesh) to 1.9 min (2,030 k-points) on 4 vCPUs (Intel Xeon), summing to 4.0 min.", "Together these used 4.6 vCPU-hours.", "These runs were for 6 cuts of its faces together."]}}